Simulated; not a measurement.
{"formula": "Ta9O21(PO4)", "space_group": "I-4", "property": "large polarons", "method": {"name": "r²SCAN, by Fröhlich's model and Feynman's solution of it, from the band masses, the Born charges and the vibrations at Γ", "program": "dft", "known_error": "In our tests on six simple semiconductors and halides, the electrons' coupling lay within 20% of the value that follows from measurements in five (listed by Devreese, arXiv:cond-mat/0004497) and was half of it in CuCl (whose measured phonon we took from memory), and holes, edges of d or f bands and compounds of Pb, Bi or Po weren't tested."}, "notes": ["Spin–orbit coupling is left out. Where an edge is made of the levels of Ta, other than s levels, it can change that carrier's mass severalfold, and the other values change with the mass.", "Masses are in electron masses, at the polar phonons' energy from each band edge, and α is the Fröhlich coupling. The model leaves out short-range forces, which can trap a carrier whatever its α.", "Here k is in the reciprocal vectors of the cell that is given.", "The remaining notes are on the crystal's structure and ground state.", "In a wide-gap oxide of Ti, V, Nb, Ta, Mo or W, the gap in r²SCAN is typically 0 to 15% below the measured edge of absorption, by our tests."], "caution": "Some of these results are doubtful; see the notes after them.", "values": {"electron_frohlich_coupling": null, "electron_polaron_binding_meV": null, "electron_polaron_mass_m_e": null, "hole_frohlich_coupling": null, "hole_polaron_binding_meV": null, "hole_polaron_mass_m_e": null, "mean_longitudinal_polar_phonon_meV": null}, "structure": {"cell": {"a": 15.613, "c": 3.832}, "sites": [["Ta", "2a", 0, 0, 0], ["Ta", "8g", 0.1067, 0.2198, 0.9915], ["Ta", "8g", 0.1151, 0.6724, 0.0025], ["P", "2c", 0, 0.5, 0.25], ["O", "2b", 0, 0, 0.5], ["O", "8g", 0.0097, 0.7211, 0.9921], ["O", "8g", 0.0525, 0.4359, 0.468], ["O", "8g", 0.054, 0.1154, 0.9969], ["O", "8g", 0.1135, 0.2531, 0.4904], ["O", "8g", 0.1446, 0.6556, 0.5109], ["O", "8g", 0.1757, 0.78, 0.0175]], "relaxed_in": "r²SCAN", "starting_structure": "a calculated one from the Materials Project"}, "ground_state": {"method": "r²SCAN", "program": "dft", "energy_above_hull_meV_per_atom": 0, "magnetic_order": "none"}, "notes_on_the_results": {"notes": ["A polar vibration is so soft that the coupling depends on small errors in the forces. The lowest polar one lies at 15 cm⁻¹, and its kinetic energy is 97% Ta. Adding (2.5 meV)² to the square of each vibration's energy changes the coupling by more than our limit of 8%.", "ε∞ is 4.46 and ε₀ is too large to be sure of, and 1/ε∞ − 1/ε₀, as a mean over directions, is 0.204. The longitudinal polar modes that screen most lie between 21 and 125 meV. One mean stands for them only roughly. Of all this, only ε∞ counts as a value.", "Electrons, at a point near k = (1, 0, 0.25): the conductivity mass is 1.2, and α uses ⟨√m⟩² = 1.3. Summed over the polar modes, α is 4.18, and with a mean phonon of 56 meV the length √(ħ/2mω) is 7.3 Å. The polaron is bound by 249 meV, and its mass is 3.5. None of these numbers for the electrons counts as a value, since they rest on that soft vibration, and since in r²SCAN another valley at a point near k = (0.5, 0.5, 0), or a flat stretch of the band, lies within 0.05 eV of their edge, and the model leaves that out.", "Holes, at the zone-boundary point k = (0.5, 0.5, 0.5): the conductivity mass is 2.5, and α uses ⟨√m⟩² = 3.3. Summed over the polar modes, α is 6.58, and with a mean phonon of 57 meV the length √(ħ/2mω) is 4.5 Å. The polaron is bound by 431 meV, and its mass is 24. The polaron's binding and mass are unsure, since so strongly coupled a carrier may well trap itself and hop, which a large polaron's model doesn't describe. Another valley at the zone-boundary point k = (1, 0, 0), 0.12 eV further from the gap, is left out. None of these numbers for the holes counts as a value, since they rest on that soft vibration, and since their band is so far from a parabola that the fitted conductivity mass may be far too light.", "The lowest vibration at Γ, at 15 cm⁻¹, is too near zero to tell whether the crystal would distort."]}, "run_times": {"this_property": ["r²SCAN DFPT Γ-point phonons, permittivity and Born charges with their ground state (35 atoms, 24 k-points, further k-points of its own for the field's response): 88 s on 16 vCPUs (AMD EPYC).", "r²SCAN DFPT Γ-point phonons with their ground state (35 atoms, 80 k-points): 3.0 min on 16 vCPUs (AMD EPYC).", "r²SCAN single point with band energies, 7 runs (35 atoms, 24 k-points): from 9 s (bands at 15 k-points) to 75 s (bands at 98 k-points) on 16 vCPUs, summing to 2.8 min.", "Together these used 1.9 vCPU-hours."]}}